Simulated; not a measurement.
{"formula": "Mg(NO3)2", "space_group": "Pa-3", "property": "infrared spectrum", "method": {"name": "r²SCAN, from the harmonic vibrations at Γ and the Born charges", "program": "dft", "known_error": "In our tests of r²SCAN on 200 measured infrared and Raman lines of 41 crystals, half of the frequencies were within 1.6% and nine in ten within 7%, soft ones worst, but no intensity was compared with a measurement."}, "notes": ["By symmetry, the optical modes are 4Ag + 4Eg + 12Tg, seen in Raman spectra alone; 14Tu, seen in infrared spectra alone; and 5Au + 5Eu, seen in neither.", "Only a few kinds of bond are examined in naming a mode's motion, so it may also stretch others.", "The lines are at their harmonic, transverse frequencies. Stability away from Γ wasn't calculated. Intensities are areas, averaged over directions and for a mole of the formula as it's written. A relative one has the largest as 100, and is null where symmetry forbids the line. Only the main shares of the kinetic energy are given.", "The remaining notes are on the crystal's structure and ground state.", "The gap in r²SCAN is typically 20 to 30% too narrow, by our tests."], "structure": {"cell": {"a": 7.552}, "sites": [["Mg", "4a", 0, 0, 0], ["N", "8c", 0.3227, 0.3227, 0.3227], ["O", "24d", 0.0617, 0.705, 0.3243]], "relaxed_in": "r²SCAN", "starting_structure": "a calculated one from the Materials Project"}, "values": {"infrared_active_lines": 14, "strongest_line_cm-1": 1413, "its_intensity_km_per_mol": 3894, "total_intensity_km_per_mol": 5035, "highest_polar_longitudinal_frequency_cm-1": 1511, "lines": [{"frequency_cm-1": 81, "symmetry": "Eu", "relative_intensity": null, "raman_active": false, "kinetic_energy": "O 74%, Mg 16%"}, {"frequency_cm-1": 93, "symmetry": "Tu", "relative_intensity": 0, "raman_active": false, "kinetic_energy": "O 79%"}, {"frequency_cm-1": 106, "symmetry": "Ag", "relative_intensity": null, "raman_active": true, "kinetic_energy": "O 78%, N 22%", "motion": "shifts NO₃ groups"}, {"frequency_cm-1": 109, "symmetry": "Au", "relative_intensity": null, "raman_active": false, "kinetic_energy": "O 79%"}, {"frequency_cm-1": 120, "symmetry": "Tg", "relative_intensity": null, "raman_active": true, "kinetic_energy": "O 89%"}, {"frequency_cm-1": 144, "symmetry": "Tg", "relative_intensity": null, "raman_active": true, "kinetic_energy": "O 85%", "motion": "shifts NO₃ groups"}, {"frequency_cm-1": 147, "symmetry": "Eg", "relative_intensity": null, "raman_active": true, "kinetic_energy": "O 89%"}, {"frequency_cm-1": 155, "symmetry": "Tu", "relative_intensity": 0, "raman_active": false, "kinetic_energy": "O 81%"}, {"frequency_cm-1": 157, "symmetry": "Au", "relative_intensity": null, "raman_active": false, "kinetic_energy": "O 76%"}, {"frequency_cm-1": 162, "symmetry": "Tu", "relative_intensity": 0, "raman_active": false, "kinetic_energy": "O 78%", "motion": "shifts NO₃ groups"}, {"frequency_cm-1": 163, "symmetry": "Tg", "relative_intensity": null, "raman_active": true, "kinetic_energy": "O 97%", "motion": "turns NO₃ groups"}, {"frequency_cm-1": 184, "symmetry": "Tu", "relative_intensity": 0, "raman_active": false, "kinetic_energy": "O 82%, Mg 17%", "motion": "turns NO₃ groups"}, {"frequency_cm-1": 192, "symmetry": "Eu", "relative_intensity": null, "raman_active": false, "kinetic_energy": "O 80%", "motion": "turns NO₃ groups"}, {"frequency_cm-1": 196, "symmetry": "Tg", "relative_intensity": null, "raman_active": true, "kinetic_energy": "O 85%, N 15%", "motion": "shifts NO₃ groups"}, {"frequency_cm-1": 208, "symmetry": "Tu", "relative_intensity": 0, "raman_active": false, "kinetic_energy": "O 82%", "motion": "turns NO₃ groups"}, {"frequency_cm-1": 211, "symmetry": "Eg", "relative_intensity": null, "raman_active": true, "kinetic_energy": "O 89%"}, {"frequency_cm-1": 218, "symmetry": "Tg", "relative_intensity": null, "raman_active": true, "kinetic_energy": "O 82%, N 18%", "motion": "shifts NO₃ groups"}, {"frequency_cm-1": 232, "symmetry": "Tg", "relative_intensity": null, "raman_active": true, "kinetic_energy": "O 95%", "motion": "turns NO₃ groups"}, {"frequency_cm-1": 242, "symmetry": "Ag", "relative_intensity": null, "raman_active": true, "kinetic_energy": "O 100%", "motion": "turns NO₃ groups"}, {"frequency_cm-1": 296, "symmetry": "Eu", "relative_intensity": null, "raman_active": false, "kinetic_energy": "Mg 71%, O 24%", "motion": "stretches Mg–O"}, {"frequency_cm-1": 303, "symmetry": "Tu", "relative_intensity": 18, "raman_active": false, "kinetic_energy": "Mg 70%, O 25%", "motion": "stretches Mg–O"}, {"frequency_cm-1": 336, "symmetry": "Tu", "relative_intensity": 6, "raman_active": false, "kinetic_energy": "Mg 73%, O 22%", "motion": "stretches Mg–O"}, {"frequency_cm-1": 376, "symmetry": "Tu", "relative_intensity": 0, "raman_active": false, "kinetic_energy": "Mg 78%, O 21%", "motion": "stretches Mg–O"}, {"frequency_cm-1": 391, "symmetry": "Au", "relative_intensity": null, "raman_active": false, "kinetic_energy": "Mg 76%, O 24%", "motion": "stretches Mg–O"}, {"frequency_cm-1": 757, "symmetry": "Eu", "relative_intensity": null, "raman_active": false, "kinetic_energy": "O 93%", "motion": "bends NO₃ groups"}, {"frequency_cm-1": 758, "symmetry": "Eg", "relative_intensity": null, "raman_active": true, "kinetic_energy": "O 93%", "motion": "bends NO₃ groups"}, {"frequency_cm-1": 758, "symmetry": "Tg", "relative_intensity": null, "raman_active": true, "kinetic_energy": "O 94%", "motion": "bends NO₃ groups"}, {"frequency_cm-1": 760, "symmetry": "Tu", "relative_intensity": 0, "raman_active": false, "kinetic_energy": "O 92%", "motion": "bends NO₃ groups"}, {"frequency_cm-1": 761, "symmetry": "Tg", "relative_intensity": null, "raman_active": true, "kinetic_energy": "O 92%", "motion": "bends NO₃ groups"}, {"frequency_cm-1": 768, "symmetry": "Tu", "relative_intensity": 0, "raman_active": false, "kinetic_energy": "O 92%", "motion": "bends NO₃ groups"}, {"frequency_cm-1": 802, "symmetry": "Tu", "relative_intensity": 0, "raman_active": false, "kinetic_energy": "N 78%, O 22%", "motion": "bends NO₃ groups"}, {"frequency_cm-1": 803, "symmetry": "Ag", "relative_intensity": null, "raman_active": true, "kinetic_energy": "N 78%, O 22%", "motion": "bends NO₃ groups"}, {"frequency_cm-1": 804, "symmetry": "Tg", "relative_intensity": null, "raman_active": true, "kinetic_energy": "N 77%, O 23%", "motion": "bends NO₃ groups"}, {"frequency_cm-1": 805, "symmetry": "Au", "relative_intensity": null, "raman_active": false, "kinetic_energy": "N 77%, O 23%", "motion": "bends NO₃ groups"}, {"frequency_cm-1": 1126, "symmetry": "Tg", "relative_intensity": null, "raman_active": true, "kinetic_energy": "O 100%", "motion": "stretches N–O symmetrically"}, {"frequency_cm-1": 1128, "symmetry": "Tu", "relative_intensity": 0, "raman_active": false, "kinetic_energy": "O 100%", "motion": "stretches N–O symmetrically"}, {"frequency_cm-1": 1133, "symmetry": "Ag", "relative_intensity": null, "raman_active": true, "kinetic_energy": "O 100%", "motion": "stretches N–O symmetrically"}, {"frequency_cm-1": 1135, "symmetry": "Au", "relative_intensity": null, "raman_active": false, "kinetic_energy": "O 99%", "motion": "stretches N–O symmetrically"}, {"frequency_cm-1": 1397, "symmetry": "Eg", "relative_intensity": null, "raman_active": true, "kinetic_energy": "N 71%, O 29%", "motion": "stretches N–O antisymmetrically"}, {"frequency_cm-1": 1413, "symmetry": "Tu", "relative_intensity": 100, "raman_active": false, "kinetic_energy": "N 71%, O 29%", "motion": "stretches N–O antisymmetrically"}, {"frequency_cm-1": 1435, "symmetry": "Tg", "relative_intensity": null, "raman_active": true, "kinetic_energy": "N 71%, O 29%", "motion": "stretches N–O antisymmetrically"}, {"frequency_cm-1": 1464, "symmetry": "Eu", "relative_intensity": null, "raman_active": false, "kinetic_energy": "N 71%, O 29%", "motion": "stretches N–O antisymmetrically"}, {"frequency_cm-1": 1472, "symmetry": "Tu", "relative_intensity": 3, "raman_active": false, "kinetic_energy": "N 70%, O 30%", "motion": "stretches N–O antisymmetrically"}, {"frequency_cm-1": 1505, "symmetry": "Tg", "relative_intensity": null, "raman_active": true, "kinetic_energy": "N 69%, O 31%", "motion": "stretches N–O antisymmetrically"}]}, "ground_state": {"method": "r²SCAN", "program": "dft", "energy_above_hull_meV_per_atom": 0, "magnetic_order": "none"}, "notes_on_the_results": {"notes": ["The Born charges, as means over directions and each element's atoms, are 2.41 for Mg, 2.03 for N and −1.08 for O. A line's dipole needn't follow from the mean Born charges, since their principal values run from 0.22 to 2.93 for N and from −2.12 to −0.36 for O. A flat surface's strongest phonon polariton, at which the permittivity is −1, lies at 1486 cm⁻¹.", "The remaining notes are on the crystal's structure and ground state.", "An estimate puts this formula's other structure higher. It rests on a stored DFT result in the DFT code's r²SCAN+rVV10, shifted by a fit to the scale of the DFT code's r²SCAN. Only the shift depends on a structure that a learned potential relaxed."]}, "run_times": {"this_property": ["r²SCAN DFPT Γ-point phonons, permittivity and Born charges with their ground state (36 atoms, 3×3×3 k-mesh, further k-points of its own for the field's response): 28 s on 16 vCPUs (AMD EPYC)."]}}